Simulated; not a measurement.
{"formula": "Hf2RhZn", "space_group": "P4/mmm", "property": "relaxed structure and formation energy", "method": {"name": "r²SCAN", "program": "dft", "known_error": "On alloys and other crystals with few anions or none in our tests, it missed measured formation enthalpies by 0.05 eV per atom and volumes by 1.5% on average. Its competing phases and elements may have used any of our builds. Put on one zero, their energies agreed within 0.13 meV per atom in nine of ten, but about one magnetic run in fifty ended in another state."}, "notes": ["A learned potential took the relaxation's first steps, and DFT finished it. No distortion of lower symmetry was looked for, except any that an order of spins or orbitals brings, so the crystal may be unstable against one.", "The values with spin–orbit coupling rest on a further run, with no atom moved. All the others leave it out.", "The hull is built from a list of measured and predicted phases of these elements, in the same method. Most of those were relaxed by a learned potential and then loosely by DFT, which in a few left the potential's cell as it was.", "In our tests the cohesive energies of 22 transition metals missed by 0.4 eV per atom on average, and a compound carries its elements' errors in proportion.", "The states at the Fermi level are averaged over about 0.1 eV.", "The formation energy is relative to hcp Hf, fcc Rh and hcp Zn.", "Our list of phases has no other structure of this formula, so none was compared."], "structure": {"cell": {"a": 3.299, "c": 6.418}, "sites": [["Hf", "2g", 0, 0, 0.2453], ["Rh", "1c", 0.5, 0.5, 0], ["Zn", "1d", 0.5, 0.5, 0.5]], "relaxed_in": "r²SCAN", "before_relaxation": {"source": "a calculated one from the Alexandria database", "space_group": "P4/mmm", "cell": {"a": 3.311, "c": 6.473}, "sites": [["Hf", "2g", 0, 0, 0.2451], ["Rh", "1c", 0.5, 0.5, 0], ["Zn", "1d", 0.5, 0.5, 0.5]]}}, "values": {"formation_energy_eV_per_atom": -0.551, "energy_above_hull_meV_per_atom": 45, "cohesive_energy_eV_per_atom": 5.46, "band_gap_eV": 0.0, "states_at_fermi_level_per_eV_per_atom": 0.52, "unenhanced_sommerfeld_coefficient_mJ_per_K2_per_mol_of_atoms": 1.23, "density_g_per_cm3": 12.49, "volume_Å3_per_atom": 17.46, "magnetic_order": "none", "formation_energy_with_spin_orbit_eV_per_atom": -0.556, "band_gap_with_spin_orbit_eV": 0.0, "states_at_fermi_level_with_spin_orbit_per_eV_per_atom": 0.52, "dimensions_of_bonding": 3, "is_polar": false, "nearest_neighbours_Å": {"Hf–Rh": 2.81, "Hf–Zn": 2.85}, "neighbours": {"Hf": "4 Rh at 2.81 Å, 4 Zn at 2.85 Å and 6 Hf (1 at 3.15, 1 at 3.27 and 4 at 3.30 Å)", "Rh": "8 Hf at 2.81 Å, 2 Zn at 3.21 Å and 4 Rh at 3.30 Å", "Zn": "8 Hf at 2.85 Å, 2 Rh at 3.21 Å and 4 Zn at 3.30 Å"}, "lowest_mixture_of_other_formulas": [{"formula": "HfRh", "space_group": "Cmcm", "share_of_atoms": 0.5, "formation_energy_eV_per_atom": -0.946, "structure_is_by_analogy": true}, {"formula": "Hf6Zn7", "space_group": "R-3m", "share_of_atoms": 0.406, "formation_energy_eV_per_atom": -0.256, "structure_is_from": "OQMD"}, {"formula": "Hf2Zn", "space_group": "I4/mmm", "share_of_atoms": 0.094, "formation_energy_eV_per_atom": -0.202, "structure_is_from": "the Materials Project"}], "energy_above_that_mixture_meV_per_atom": 45}, "notes_on_the_results": {"notes": ["No lower state came from starting with parallel or opposed spins."]}, "run_times": {"relaxation_and_ground_state": ["The learned potential PET-MAD, first guess at the structure, which DFT may not use (4 atoms): 16 s on 4 vCPUs (AMD EPYC).", "r²SCAN single point, 10 runs: from 5 s (4 atoms, 486 k-points, light settings) to 20 s (8 atoms, 256 k-points, spin-polarised, light settings) on 4 vCPUs (AMD EPYC), summing to 1.8 min.", "r²SCAN relaxation (4 atoms, 512 k-points, 5 steps): 9 s on 4 vCPUs (AMD EPYC).", "r²SCAN relaxation (4 atoms, 3,072 k-points, 6 steps): 17 s on 16 vCPUs (AMD EPYC).", "r²SCAN single point with band energies (4 atoms, 600 k-points, bands at 269 k-points): 12 s on 4 vCPUs (AMD EPYC).", "r²SCAN single point with density of states (4 atoms, 2,000 k-points): 13 s on 4 vCPUs (AMD EPYC).", "r²SCAN+SOC single point with density of states (4 atoms, 2,000 k-points): 16 s on 16 vCPUs (AMD EPYC).", "Together these used 19 vCPU-minutes."]}}